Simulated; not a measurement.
{"material": "amorphous Ge₃₆Si₂₇Te₂₁Se₁₆", "family": "selector and phase-change alloys", "design": {"base": "Ge", "second": "Te", "second_percent": 21, "third": "Si", "third_percent": 27, "fourth": "Se", "fourth_percent": 16}, "nominal_atomic_percent": {"Ge": 36.0, "Se": 16.0, "Si": 27.0, "Te": 21.0}, "method": "One cell of this glass, which learned potentials quenched from the melt and DFT then relaxed. One cell's values scatter about the glass's. The melts were cooled under a load, which was chosen to bring six trial glasses near their measured densities. So fast a quench leaves more disorder than a real glass has, and the composition may really crystallise or unmix. VASP then calculated the cells in r²SCAN+rVV10 at one k-point, without spin. A cell counts as relaxed if no force is over 0.15 eV/Å. A learned potential proposes how the ions follow a strain or a field, and directions in which it slides are pinned. That can leave one cell's modulus a fifth too high. The moduli are Voigt's averages, an upper bound. Neighbours are counted within 0.4 Å of the sum of their covalent radii but not across four-membered rings, and their means are over the atoms. The mean bond length averages each kind of bond's median. The formation energy is from the elements' crystals and molecules, whose runs had their own cutoff and k-meshes, with no correction. The electrons' responses are plain r²SCAN's. The spectrum is of independent electrons on a finer mesh, with the empty bands raised by HSE06's shift. Tauc's line is fitted where α is 100,000 to 400,000 per cm. The index is at 1550 nm, from that spectrum alone. The index leaves out the defects' absorption, below the Tauc gap or under 0.25 eV in r²SCAN. A nearly gapless cell's index can be a fifth from the others'.", "check_against_measurements": {"summary": "Against measurements on chalcogenide films and glasses, this method's mean error, and its root-mean-square error in a change, were: density 3% low and 4% (32 cases, and 1 with no value); Young's modulus 14% low and 20% (32 cases); index 7% high and 11% (18 cases); dielectric constant κ 4% high and 24% (8 cases, and 2 with no value); Tauc gap 22% low and 29% (27 cases). Over amorphous materials of all sorts, they were 1% high and 2% for 50 bond lengths, and 1% high and 13% for 53 coordination numbers. Between like materials the Tauc gap did no better than predicting no change. There were too few cases to judge dielectric constant κ. No formation energy or thermal conductivity was compared.", "properties": {"density": {"bar": "met", "least_change_taken_as_resolved": "10%"}, "Young's modulus": {"bar": "missed, with an error in a change of 20%, against a bar of 13% and 44% for predicting no change", "least_change_taken_as_resolved": "22%"}, "refractive index": {"bar": "missed, with an error in a change of 11%, against a bar of 3.5% and 22% for predicting no change", "least_change_taken_as_resolved": "13%"}, "mean bond length": {"bar": "missed, with an error in a change of 2.7% among films, against a bar of 2% and 22% for predicting no change", "least_change_taken_as_resolved": "4%"}, "mean coordination number": {"bar": "missed, with an error in a change of 13% (15% among films), against a bar of 10% and 69% for predicting no change", "least_change_taken_as_resolved": "17%"}}, "failed": {"Tauc gap, between like materials": "an error in a change of 29%, against a bar of 9% and 24% for predicting no change"}}, "atoms_in_the_cell": {"Ge": 36, "Se": 16, "Si": 27, "Te": 21}, "density_g_per_cm3": 4.6, "youngs_modulus_gpa": 46.551, "mean_coordination": 3.28, "mean_bond_length_angstrom": 2.497, "formation_energy_ev_per_atom": 0.031, "bulk_modulus_gpa": 32.698, "shear_modulus_gpa": 18.433, "failures": [], "structure_from_the_learned_potential": {"cubic_cell_side_angstrom": 13.798, "positions_angstrom": {"Ge": [[11.575, 13.038, 6.167], [10.719, 0.152, 4.036], [11.391, 8.653, 0.535], [4.094, 4.946, 10.261], [8.156, 2.984, 4.511], [2.377, 13.246, 9.444], [6.651, 0.627, 0.164], [3.428, 5.697, 3.933], [6.59, 2.506, 8.144], [8.36, 12.323, 8.758], [8.424, 5.939, 1.227], [4.517, 9.314, 3.92], [9.227, 3.723, 2.244], [4.817, 12.92, 9.597], [7.781, 10.283, 5.302], [11.726, 4.094, 2.573], [1.423, 0.221, 11.591], [1.535, 0.115, 5.084], [5.019, 12.562, 7.187], [7.241, 8.035, 10.758], [8.325, 9.842, 2.885], [10.274, 4.152, 8.964], [10.566, 11.625, 7.899], [12.855, 8.305, 4.674], [10.616, 6.671, 9.186], [7.355, 12.492, 6.357], [6.081, 3.281, 5.784], [0.802, 11.92, 8.062], [0.915, 1.94, 3.45], [8.733, 11.608, 1.193], [4.765, 5.31, 6.003], [2.636, 2.213, 1.516], [5.885, 6.547, 9.313], [8.502, 0.568, 5.147], [9.765, 3.722, 6.35], [6.182, 8.824, 2.238]], "Se": [[12.993, 7.036, 9.58], [7.351, 13.182, 2.253], [0.121, 3.826, 11.422], [4.028, 12.949, 0.316], [4.161, 11.674, 3.667], [3.222, 6.446, 11.953], [13.084, 3.679, 7.758], [2.178, 5.679, 8.63], [0.589, 10.88, 2.684], [6.871, 5.653, 12.952], [11.344, 0.865, 11.168], [11.783, 6.457, 5.765], [4.634, 1.653, 4.819], [8.324, 6.445, 6.096], [2.985, 9.434, 0.301], [13.674, 7.581, 0.921]], "Si": [[2.529, 7.935, 3.971], [8.106, 11.062, 12.705], [13.727, 13.763, 6.849], [3.058, 11.303, 12.81], [9.61, 7.755, 11.113], [1.987, 11.677, 4.358], [2.019, 10.61, 6.436], [4.768, 1.543, 9.613], [0.591, 8.56, 2.776], [2.962, 4.049, 7.113], [4.831, 6.426, 13.587], [5.746, 9.1, 5.983], [13.486, 1.643, 10.762], [5.145, 8.697, 0.115], [6.262, 9.728, 12.139], [9.83, 9.83, 6.485], [0.321, 1.698, 8.45], [3.972, 5.184, 1.638], [10.938, 0.971, 13.49], [4.587, 10.96, 11.015], [3.041, 1.028, 13.209], [0.087, 4.966, 9.448], [4.199, 10.331, 7.228], [10.144, 7.579, 7.005], [2.767, 1.79, 8.255], [6.228, 7.008, 6.943], [3.507, 0.493, 6.428]], "Te": [[7.597, 4.425, 9.638], [10.236, 10.187, 11.608], [5.192, 2.987, 1.787], [1.433, 4.23, 4.979], [1.628, 4.527, 0.861], [11.78, 2.512, 4.823], [12.753, 2.249, 0.841], [10.013, 7.823, 2.812], [10.627, 6.372, 12.998], [7.776, 13.32, 11.701], [6.442, 6.391, 3.04], [11.594, 10.588, 4.72], [4.853, 2.444, 12.021], [0.612, 11.762, 12.538], [11.166, 12.47, 0.741], [3.6, 9.213, 9.451], [7.607, 9.68, 8.669], [12.616, 10.767, 9.262], [1.273, 8.188, 6.268], [8.825, 2.407, 13.747], [9.047, 1.389, 7.711]]}}, "structure_relaxed_by_dft": {"cubic_cell_side_angstrom": 13.822, "positions_angstrom": {"Ge": [[11.616, 13.062, 6.14], [10.767, 0.206, 4.003], [11.243, 8.577, 0.535], [4.029, 4.981, 10.287], [8.173, 2.986, 4.501], [2.431, 13.316, 9.385], [6.637, 0.526, 0.318], [3.381, 5.717, 3.98], [6.611, 2.58, 8.144], [8.272, 12.449, 8.811], [8.421, 5.86, 1.235], [4.488, 9.316, 3.922], [9.303, 3.689, 2.265], [4.878, 12.958, 9.583], [7.793, 10.269, 5.331], [11.825, 4.062, 2.506], [1.452, 0.17, 11.533], [1.533, 0.153, 5.048], [5.002, 12.606, 7.16], [7.23, 8.099, 10.752], [8.343, 9.718, 2.964], [10.253, 4.168, 8.917], [10.525, 11.712, 7.922], [12.817, 8.282, 4.575], [10.617, 6.695, 9.215], [7.368, 12.514, 6.317], [6.078, 3.314, 5.787], [0.818, 11.943, 8.09], [0.948, 1.968, 3.368], [8.826, 11.461, 1.289], [4.723, 5.34, 6.07], [2.61, 2.249, 1.396], [5.773, 6.669, 9.358], [8.537, 0.553, 5.124], [9.817, 3.702, 6.309], [6.175, 8.787, 2.252]], "Se": [[12.982, 7.042, 9.704], [7.405, 13.036, 2.308], [0.284, 3.764, 11.452], [4.015, 13.04, 0.331], [4.177, 11.698, 3.692], [3.239, 6.568, 11.983], [13.026, 3.718, 7.815], [2.113, 5.77, 8.666], [0.583, 10.93, 2.701], [6.882, 5.709, 13.032], [11.367, 0.862, 11.185], [11.798, 6.478, 5.793], [4.751, 1.595, 4.762], [8.279, 6.442, 6.127], [3.072, 9.535, 0.382], [13.664, 7.852, 0.704]], "Si": [[2.489, 7.958, 3.912], [8.201, 11.003, 12.83], [13.773, 13.799, 6.855], [3.112, 11.351, 12.837], [9.582, 7.73, 11.136], [1.994, 11.708, 4.381], [2.022, 10.624, 6.45], [4.806, 1.559, 9.588], [0.547, 8.607, 2.691], [2.932, 4.084, 7.196], [4.808, 6.474, 13.645], [5.736, 9.11, 5.978], [13.537, 1.618, 10.734], [5.195, 8.736, 0.11], [6.315, 9.776, 12.173], [9.844, 9.861, 6.517], [0.341, 1.75, 8.416], [3.98, 5.261, 1.688], [10.954, 0.861, 13.518], [4.653, 11.036, 11.042], [3.068, 1.069, 13.113], [0.071, 4.969, 9.517], [4.21, 10.363, 7.225], [10.124, 7.596, 7.022], [2.77, 1.787, 8.236], [6.209, 7.041, 6.99], [3.515, 0.543, 6.38]], "Te": [[7.589, 4.52, 9.632], [10.333, 10.093, 11.721], [5.207, 3.07, 1.71], [1.426, 4.238, 5.04], [1.587, 4.619, 0.956], [11.854, 2.567, 4.847], [12.8, 2.117, 0.856], [9.925, 7.63, 2.903], [10.547, 6.248, 13.002], [7.896, 13.309, 11.923], [6.441, 6.323, 3.008], [11.626, 10.609, 4.739], [4.968, 2.44, 12.006], [0.657, 11.729, 12.538], [11.237, 12.382, 0.816], [3.676, 9.258, 9.473], [7.653, 9.765, 8.704], [12.618, 10.746, 9.212], [1.216, 8.221, 6.183], [8.871, 2.346, 0.039], [9.033, 1.436, 7.714]]}}, "run_times": ["melt and quench on a learned NEP in LAMMPS, and an anneal on PET-MAD-S 1.6, 6 runs (100 atoms): 745 to 1,446 s each on 4 vCPUs (AMD EPYC, Intel Xeon).", "r²SCAN+rVV10 relaxation in VASP, 6 runs (100 atoms): 340 to 1,103 s each on 16 vCPUs (AMD EPYC, Intel Xeon).", "r²SCAN response to a field in VASP, 3 runs (100 atoms): 1,032 to 3,316 s each on 16 vCPUs (AMD EPYC, Intel Xeon).", "r²SCAN+rVV10 force constants in VASP, 3 runs (100 atoms): 511 to 651 s each on 16 vCPUs (AMD EPYC).", "r²SCAN+rVV10 elastic constants in VASP, 6 runs (100 atoms): 689 to 1,181 s each on 16 vCPUs (AMD EPYC, Intel Xeon).", "HSE06 levels in VASP, 4 runs (100 atoms): 140 to 189 s each on 16 vCPUs (AMD EPYC).", "r²SCAN optical spectrum in VASP, 4 runs (100 atoms): 350 to 716 s each on 16 vCPUs (AMD EPYC).", "r²SCAN response to a field in VASP, with no result: 86 s on 16 vCPUs (AMD EPYC)."]}